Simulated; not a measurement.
{"formula": "Cs3TiCl6", "space_group": "C2/c", "property": "band gap and magnetic moments under pressure", "method": {"name": "r²SCAN+U+rVV10 (U = 1.4 eV on Ti), from cells of slightly less and more volume with the shape and atoms relaxed, at 0 K", "program": "dft", "known_error": "In our tests of r²SCAN on nine mostly stiff crystals without moments, the gap's dE/d ln V was on average 1.0 eV from the measured one and its dE/dP 7 meV per GPa, though a soft crystal's error per GPa can be many times that, and those tests say nothing of a magnet's slopes."}, "notes": ["The remaining notes are on the crystal's structure and ground state.", "In our tests on five chlorides and bromides, the gap in r²SCAN with a U was up to 1.5 eV too narrow.", "r²SCAN+U+rVV10 can choose the wrong magnetic order, or give one to a crystal that really has none.", "A U can give moments to a compound with one d electron that really has none, as it does the metal SrVO₃, and VO₂, whose ions really pair."], "caution": "Some of these results are doubtful; see the notes after them.", "structure": {"cell": {"a": 26.255, "b": 7.906, "c": 12.581, "beta": 100.24}, "sites": [["Cs", "8f", 0.0519, 0.2544, 0.931], ["Cs", "8f", 0.1531, 0.3158, 0.6452], ["Cs", "8f", 0.162, 0.19, 0.298], ["Ti", "4c", 0.25, 0.25, 0], ["Ti", "4e", 0, 0.2212, 0.25], ["Cl", "8f", 0.053, 0.4458, 0.1868], ["Cl", "8f", 0.053, 0.0052, 0.6865], ["Cl", "8f", 0.0548, 0.2239, 0.4247], ["Cl", "8f", 0.1772, 0.4347, 0.9225], ["Cl", "8f", 0.185, 0.0502, 0.0358], ["Cl", "8f", 0.2497, 0.1188, 0.8226]], "relaxed_in": "r²SCAN+U+rVV10 (U = 1.4 eV on Ti)", "starting_structure": "a calculated one from the Materials Cloud three-dimensional crystals database, as copied in the data set Massive Atomic Diversity"}, "values": {"gap_slope_with_pressure_meV_per_GPa": -8.4, "gap_slope_with_log_volume_eV": 0.16, "least_direct_gap_slope_with_log_volume_eV": 0.15, "log_moment_slope_with_log_volume": 0.06, "hydrostatic_bulk_modulus_GPa": 19.3}, "ground_state": {"method": "r²SCAN+U+rVV10", "program": "dft", "energy_above_hull_meV_per_atom": 0, "band_gap_eV": 1.81, "magnetic_order": "ferromagnetic", "kind_of_order_is_decided_in_this_method": false}, "notes_on_the_results": {"notes": ["With 2% less and more volume (steps of 0.02 in ln V), and the shape and atoms relaxed, in the same magnetic order, the pressure changes by +0.41 and −0.36 GPa, which is a bulk modulus of 19.3 GPa. Each 1% of volume changes a by 0.21%, b by 0.37% and c by 0.43%, and the angles too.", "The r²SCAN+U+rVV10 gap changes by −4 meV when squeezed and by +2 meV when stretched, so dE/d ln V is 0.16 eV and dE/dP is −8.4 meV per GPa.", "The least direct gap changes by −4 meV when squeezed and by +2 meV when stretched, so its dE/d ln V is 0.15 eV and its dE/dP is −7.8 meV per GPa.", "The integral of the spin density's size, which is 0.12 μB per atom, changes by −0.12% when squeezed and by +0.12% when stretched, so d ln m/d ln V is 0.06. The net moment doesn't change.", "A slope of under 1 eV in the volume is within the method's error, so even its sign is unsure.", "The remaining notes are on the crystal's structure and ground state.", "The magnetic order is undecided, since the lowest states are too close to rank with confidence. The spins lie 7.2 Å or more apart and hardly couple, so they would be paramagnetic at all but the lowest temperatures."]}, "run_times": {"this_property": ["r²SCAN+U+rVV10 relaxation in a fixed cell, 7 runs (40 atoms, 36 k-points, spin-polarised): from 1.8 min (2 steps) to 5.7 min (4 steps) on 16 vCPUs, summing to 24 min.", "r²SCAN+U+rVV10 single point with band energies, 3 runs (40 atoms, 36 k-points, spin-polarised): from 58 s to 93 s (both of those: bands at 15 k-points) on 16 vCPUs (AMD EPYC), summing to 3.8 min.", "Together these used 7.5 vCPU-hours."]}}